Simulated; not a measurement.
{"formula": "AgRhGeS4", "space_group": "Imma", "property": "band gap under pressure", "method": {"name": "r²SCAN, from cells of slightly less and more volume with the shape and atoms relaxed, at 0 K", "program": "dft", "known_error": "In our tests of r²SCAN on nine mostly stiff crystals without moments, the gap's dE/d ln V was on average 1.0 eV from the measured one and its dE/dP 7 meV per GPa, though a soft crystal's error per GPa can be many times that."}, "notes": ["The remaining notes are on the crystal's structure and ground state.", "r²SCAN puts Cu's and Ag's filled d levels too high, so such a compound's gap is typically 0.6 to 1.1 eV too narrow, and can close."], "structure": {"cell": {"a": 7.206, "b": 7.272, "c": 10.053}, "sites": [["Ag", "4e", 0, 0.25, 0.6177], ["Rh", "4a", 0, 0, 0], ["Ge", "4c", 0.25, 0.25, 0.25], ["S", "8h", 0, 0.0218, 0.2357], ["S", "8i", 0.2136, 0.25, 0.0132]], "relaxed_in": "r²SCAN", "starting_structure": "a guess, made by putting other elements into another crystal's structure, and relaxing or resizing it with learned potentials"}, "values": {"gap_slope_with_pressure_meV_per_GPa": 11.6, "gap_slope_with_log_volume_eV": -1.12, "least_direct_gap_slope_with_log_volume_eV": -1.61, "hydrostatic_bulk_modulus_GPa": 95.8}, "ground_state": {"method": "r²SCAN", "program": "dft", "energy_above_hull_meV_per_atom": 0, "band_gap_eV": 0.99, "magnetic_order": "none"}, "notes_on_the_results": {"notes": ["With 2% less and more volume (steps of 0.02 in ln V), and the shape and atoms relaxed, the pressure changes by +2.01 and −1.82 GPa, which is a bulk modulus of 95.8 GPa. Each 1% of volume changes a by 0.35%, b by 0.30% and c by 0.35%.", "The r²SCAN gap changes by +22 meV when squeezed and by −22 meV when stretched, so dE/d ln V is −1.12 eV and dE/dP is 11.6 meV per GPa.", "The least direct gap changes by +33 meV when squeezed and by −32 meV when stretched, so its dE/d ln V is −1.61 eV and its dE/dP is 16.8 meV per GPa."]}, "run_times": {"this_property": ["r²SCAN relaxation in a fixed cell, 6 runs (14 atoms, 144 k-points): from 14 s (2 steps) to 72 s (5 steps) on 16 vCPUs (AMD EPYC), summing to 2.6 min.", "r²SCAN single point with band energies, 3 runs (14 atoms, bands at 20 k-points): from 14 s (48 k-points) to 21 s (108 k-points) on 4 vCPUs (AMD EPYC), summing to 49 s.", "Together these used 46 vCPU-minutes."]}}